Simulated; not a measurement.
{"formula": "MgGa2Te3Se", "space_group": "P1", "property": "large polarons", "method": {"name": "r²SCAN+rVV10, by Fröhlich's model and Feynman's solution of it, from the band masses, the Born charges and the vibrations at Γ, with the response to a field in r²SCAN", "program": "dft", "known_error": "In our tests on six simple semiconductors and halides, the electrons' coupling lay within 20% of the value that follows from measurements in five (listed by Devreese, arXiv:cond-mat/0004497) and was half of it in CuCl (whose measured phonon we took from memory), and holes, edges of d or f bands and compounds of Pb, Bi or Po weren't tested."}, "notes": ["Spin–orbit coupling is left out. Where an edge is made of the levels of Te or Se, other than s levels, it can change that carrier's mass severalfold, and the other values change with the mass.", "Masses are in electron masses, at the polar phonons' energy from each band edge, and α is the Fröhlich coupling. The model leaves out short-range forces, which can trap a carrier whatever its α.", "Here k is in the reciprocal vectors of the cell that is given.", "The remaining notes are on the crystal's structure and ground state.", "The gap in r²SCAN+rVV10 is typically 20 to 30% too narrow, by our tests.", "With spin–orbit coupling a gap in r²SCAN+rVV10 is usually too narrow, so it needn't be nearer the real one than the gap without."], "values": {"electron_frohlich_coupling": 0.535, "electron_polaron_binding_meV": 15, "electron_polaron_mass_m_e": 0.44, "hole_frohlich_coupling": null, "hole_polaron_binding_meV": null, "hole_polaron_mass_m_e": null, "mean_longitudinal_polar_phonon_meV": 28}, "structure": {"cell": {"a": 6.035, "b": 6.106, "c": 7.112, "alpha": 115.06, "beta": 113.86, "gamma": 91.01}, "sites": [["Mg", "1a", 0, 0, 0], ["Ga", "1a", 0.5273, 0.5286, 0.0087], ["Ga", "1a", 0.7612, 0.2862, 0.5197], ["Te", "1a", 0.1496, 0.1425, 0.7354], ["Te", "1a", 0.4024, 0.8855, 0.2875], ["Te", "1a", 0.9106, 0.4336, 0.2848], ["Se", "1a", 0.621, 0.6266, 0.7463]], "relaxed_in": "r²SCAN+rVV10", "starting_structure": "a calculated one from the Open Quantum Materials Database"}, "ground_state": {"method": "r²SCAN+rVV10", "program": "dft", "energy_above_hull_meV_per_atom": 43, "magnetic_order": "none"}, "notes_on_the_results": {"notes": ["ε∞ is 7.33 and ε₀ is 10.0, and 1/ε∞ − 1/ε₀, as a mean over directions, is 0.0364. The longitudinal polar modes that screen most lie between 14 and 36 meV.", "Electrons, at the zone-boundary point k = (0, 0, 0.5): the conductivity mass is 0.40, and α uses ⟨√m⟩² = 0.42. Summed over the polar modes, α is 0.53, and with a mean phonon of 28 meV the length √(ħ/2mω) is 18.1 Å. The polaron is bound by 14.9 meV, and its mass is 0.44. Another valley at the zone-boundary point k = (0.5, 0.5, −0.5), 0.08 eV further from the gap, is left out.", "Holes, at Γ: the conductivity mass is 0.49, and α uses ⟨√m⟩² = 0.92, over 2 bands. Summed over the polar modes, α is 0.81, and with a mean phonon of 27 meV the length √(ħ/2mω) is 12.3 Å. The polaron is bound by 22.3 meV, and its mass is 0.62. With the band's anisotropy, the coupling is taken to add to the polaron's mass as α = 1.27 would in a round band. By direction and band, the masses run from about 0.14 to 14 or more, so one mass stands for them only roughly. None of these numbers for the holes counts as a value, since in r²SCAN+rVV10 another valley at a point near k = (0.15, −0.03, 0.11), or a flat stretch of the band, lies within 0.05 eV of their edge, and the model leaves that out."]}, "run_times": {"this_property": ["r²SCAN+rVV10 finite-difference Γ-point phonons with their ground state (7 atoms, 96 k-points): 4.1 min on 16 vCPUs (Intel Xeon).", "r²SCAN DFPT permittivity and Born charges with their ground state (7 atoms, 96 k-points, 180-point k-mesh for the density and further k-points of its own for the field's response): 2.5 min on 16 vCPUs (Intel Xeon).", "r²SCAN+rVV10 single point with band energies, 2 runs (7 atoms, 48 k-points, bands at 189 k-points): 17 to 23 s each on 16 vCPUs (Intel Xeon).", "r²SCAN+rVV10 single point with band energies, 6 runs (7 atoms, 48 k-points): from 9 s (bands at 30 k-points) to 25 s (bands at 45 k-points) on 4 vCPUs, summing to 79 s.", "Together these used 2.0 vCPU-hours."]}}